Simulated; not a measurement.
{"series": "Core levels after adsorption of the hydrazines on α-cristobalite SiO₂(101) with 4.9 single silanols per nm²", "what_changes": "the alkyl groups", "about": "These values are gathered from the members' own records, and the series may have further members that aren't given here. A pair of members is compared in the methods that have both. The methods disagree on it if two put it in opposite orders, each by more than any stated margin, and it's otherwise too close to tell if one is within that margin. Signs are counted likewise. A percentage is null where the mean size is within the margin. Agreement between methods doesn't show that they're right.", "quantities": [{"quantity": "N 1s binding energy from the clean face's vacuum level, in eV", "methods_and_checks": ["Plane-wave PAW DFT in VASP 6.6.1, as the difference of total energies with and without a core hole, corrected on a surface for the hole's periodic images. Each functional takes the same structure, which r²SCAN+rVV10 in our DFT code relaxed, mostly from a learned potential's proposal. Each element's binding energies are tied to one measured line, so the functionals' agreement on their size shows little, and it's their changes between members that test them. The runs have a frozen core, and on our test molecules r²SCAN's 2p shifts of Al, Si, P and S were on average 6 to 7% larger than all-electron PySCF's, by up to 0.6 eV, and some metals' were off by as large a share or more. A small shift whose initial- and final-state parts nearly cancel can be off by a larger one. A member with unlike atoms of an element gives the sort that its note names. Unless the quantity names an element, that atom can be of another element from one member to the next, as the one that binds comes first. Outside metals each face has its own zero, its vacuum level, so a change of binding energy between faces includes that of their potentials, and spectra wouldn't show it as it stands. Members can differ in their site and coverage, and their own records have the known errors."], "members": [{"member": "N2H4", "note": "1s of N in N2H4 (which has no bond to the surface), bonded to 2 H and N; its sort is unchecked against measurements", "r²SCAN": 406.74, "HSE06": 406.77, "PBEsol": 406.75}, {"member": "MeNHNH2", "note": "1s of N in MeNHNH2 (which has no bond to the surface), bonded to H, N and C; its sort is unchecked against measurements", "r²SCAN": 406.29, "HSE06": 406.33, "PBEsol": 406.36}, {"member": "Me2NNH2", "note": "1s of N in Me2NNH2 (which has no bond to the surface), bonded to 2 H and N; its sort is unchecked against measurements", "r²SCAN": 406.35, "HSE06": 406.42, "PBEsol": 406.38}, {"member": "tBuNHNH2", "note": "1s of N in tBuNHNH2 (which has no bond to the surface), bonded to 2 H and N; its sort is unchecked against measurements", "r²SCAN": 406.18, "HSE06": 406.21, "PBEsol": 406.18}], "agreement": {"margin": 0.1, "all methods": {"on_each_member's_sign": {"agree": 4, "disagree": 0}, "on_each_pair's_order": {"agree": 5, "disagree": 0, "too_close_to_tell": 1}}, "HSE06 against r²SCAN": {"on_each_member's_sign": {"agree": 4, "disagree": 0}, "on_each_pair's_order": {"agree": 5, "disagree": 0, "too_close_to_tell": 1}, "mean_difference": 0.0425, "mean_absolute_difference_as_percent_of_the_mean_size": 0.0, "mean_absolute_difference_in_changes_between_members_as_percent_of_their_mean_size": 7.5}, "PBEsol against r²SCAN": {"on_each_member's_sign": {"agree": 4, "disagree": 0}, "on_each_pair's_order": {"agree": 5, "disagree": 0, "too_close_to_tell": 1}, "mean_difference": 0.0275, "mean_absolute_difference_as_percent_of_the_mean_size": 0.0, "mean_absolute_difference_in_changes_between_members_as_percent_of_their_mean_size": 13.2}}}, {"quantity": "shift of the named atom's line from the free molecule's, in eV", "methods_and_checks": ["Plane-wave PAW DFT in VASP 6.6.1, as the difference of total energies with and without a core hole, corrected on a surface for the hole's periodic images. Each functional takes the same structure, which r²SCAN+rVV10 in our DFT code relaxed, mostly from a learned potential's proposal. Each element's binding energies are tied to one measured line, so the functionals' agreement on their size shows little, and it's their changes between members that test them. The runs have a frozen core, and on our test molecules r²SCAN's 2p shifts of Al, Si, P and S were on average 6 to 7% larger than all-electron PySCF's, by up to 0.6 eV, and some metals' were off by as large a share or more. A small shift whose initial- and final-state parts nearly cancel can be off by a larger one. A member with unlike atoms of an element gives the sort that its note names. Unless the quantity names an element, that atom can be of another element from one member to the next, as the one that binds comes first. Outside metals each face has its own zero, its vacuum level, so a change of binding energy between faces includes that of their potentials, and spectra wouldn't show it as it stands. Members can differ in their site and coverage, and their own records have the known errors."], "members": [{"member": "N2H4", "note": "1s of N in N2H4 (which has no bond to the surface), bonded to 2 H and N; counted from free N2H4's N bonded to 2 H and N; its sort is unchecked against measurements", "r²SCAN": 0.78, "HSE06": 0.77, "PBEsol": 0.75}, {"member": "MeNHNH2", "note": "1s of N in MeNHNH2 (which has no bond to the surface), bonded to H, N and C; counted from free MeNHNH2's N bonded to H, N and C; its sort is unchecked against measurements", "r²SCAN": 0.58, "HSE06": 0.59, "PBEsol": 0.55}, {"member": "Me2NNH2", "note": "1s of N in Me2NNH2 (which has no bond to the surface), bonded to 2 H and N; counted from free Me2NNH2's N bonded to 2 H and N; its sort is unchecked against measurements", "r²SCAN": 0.84, "HSE06": 0.86, "PBEsol": 0.82}, {"member": "tBuNHNH2", "note": "1s of N in tBuNHNH2 (which has no bond to the surface), bonded to 2 H and N; counted from free tBuNHNH2's N bonded to 2 H and N; its sort is unchecked against measurements", "r²SCAN": 0.75, "HSE06": 0.74, "PBEsol": 0.71}], "agreement": {"margin": 0.1, "all methods": {"on_each_member's_sign": {"agree": 4, "disagree": 0}, "on_each_pair's_order": {"agree": 3, "disagree": 0, "too_close_to_tell": 3}}, "HSE06 against r²SCAN": {"on_each_member's_sign": {"agree": 4, "disagree": 0}, "on_each_pair's_order": {"agree": 3, "disagree": 0, "too_close_to_tell": 3}, "mean_difference": 0.0025, "mean_absolute_difference_as_percent_of_the_mean_size": 1.7, "mean_absolute_difference_in_changes_between_members_as_percent_of_their_mean_size": 13.6}, "PBEsol against r²SCAN": {"on_each_member's_sign": {"agree": 4, "disagree": 0}, "on_each_pair's_order": {"agree": 3, "disagree": 0, "too_close_to_tell": 3}, "mean_difference": -0.03, "mean_absolute_difference_as_percent_of_the_mean_size": 4.1, "mean_absolute_difference_in_changes_between_members_as_percent_of_their_mean_size": 7.4}}}, {"quantity": "C 1s binding energy from the clean face's vacuum level, in eV", "methods_and_checks": ["Plane-wave PAW DFT in VASP 6.6.1, as the difference of total energies with and without a core hole, corrected on a surface for the hole's periodic images. Each functional takes the same structure, which r²SCAN+rVV10 in our DFT code relaxed, mostly from a learned potential's proposal. Each element's binding energies are tied to one measured line, so the functionals' agreement on their size shows little, and it's their changes between members that test them. The runs have a frozen core, and on our test molecules r²SCAN's 2p shifts of Al, Si, P and S were on average 6 to 7% larger than all-electron PySCF's, by up to 0.6 eV, and some metals' were off by as large a share or more. A small shift whose initial- and final-state parts nearly cancel can be off by a larger one. A member with unlike atoms of an element gives the sort that its note names. Unless the quantity names an element, that atom can be of another element from one member to the next, as the one that binds comes first. Outside metals each face has its own zero, its vacuum level, so a change of binding energy between faces includes that of their potentials, and spectra wouldn't show it as it stands. Members can differ in their site and coverage, and their own records have the known errors."], "members": [{"member": "MeNHNH2", "note": "1s of C in MeNHNH2 (which has no bond to the surface), bonded to 3 H and N; its sort is unchecked against measurements", "r²SCAN": 291.89, "HSE06": 291.92, "PBEsol": 291.86}, {"member": "Me2NNH2", "note": "1s of C in Me2NNH2 (which has no bond to the surface), bonded to 3 H and N; its sort is unchecked against measurements", "r²SCAN": 291.92, "HSE06": 291.94, "PBEsol": 291.9}, {"member": "tBuNHNH2", "note": "1s of C in tBuNHNH2 (which has no bond to the surface), bonded to N and 3 C; its sort is unchecked against measurements", "r²SCAN": 292.05, "HSE06": 292.12, "PBEsol": 292.15}], "agreement": {"margin": 0.1, "all methods": {"on_each_member's_sign": {"agree": 3, "disagree": 0}, "on_each_pair's_order": {"agree": 2, "disagree": 0, "too_close_to_tell": 1}}, "HSE06 against r²SCAN": {"on_each_member's_sign": {"agree": 3, "disagree": 0}, "on_each_pair's_order": {"agree": 2, "disagree": 0, "too_close_to_tell": 1}, "mean_difference": 0.04, "mean_absolute_difference_as_percent_of_the_mean_size": 0.0, "mean_absolute_difference_in_changes_between_members_as_percent_of_their_mean_size": 31.3}, "PBEsol against r²SCAN": {"on_each_member's_sign": {"agree": 3, "disagree": 0}, "on_each_pair's_order": {"agree": 2, "disagree": 0, "too_close_to_tell": 1}, "mean_difference": 0.0167, "mean_absolute_difference_as_percent_of_the_mean_size": 0.0, "mean_absolute_difference_in_changes_between_members_as_percent_of_their_mean_size": 81.2}}}]}